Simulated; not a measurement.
{"formula": "Ag2Nb(S2)(P2S6)", "space_group": "Pnma", "property": "an insulator's band gap by Slater's half-occupation idea, a semilocal stand-in for GW", "method": {"name": "the DFT-1/2 method, starting from the crystal as relaxed in r²SCAN", "program": "VASP 6.6.1; Quantum ESPRESSO 7.5 for the free atoms' tabulated potentials", "run_in": "PBEsol-1/2", "in_general": "Ferreira, Marques and Teles's method (2008) adds to PBEsol the change in an atom's potential on losing half an electron, cut off to give the widest gap. It is self-consistent, without spin–orbit coupling. Against Tran and Blaha's measured gaps (2017), ours average 0.3 eV too wide for 32 semiconductors (at worst 1.0), and too narrow for five wide-gap oxides (0.5), seven wide-gap halides (1.0), and copper(I) oxide and halides (0.9). Quantum ESPRESSO's atomic code gives that change in the potential, and VASP the levels. Our own scripts trim the change, add it to the PAW data, choose the shells and radii, and find the band edges.", "caveats": ["Its base functional and its rule for d shells were kept here partly because the alternatives overshot measured gaps further, and this crystal may have been among those compared."]}, "caution": "Some of these results are doubtful; see the notes after them.", "structure": {"cell": {"a": 12.395, "b": 26.633, "c": 6.813}, "sites": [["Ag", "8d", 0.0819, 0.0552, -0.0039], ["Ag", "8d", 0.1559, 0.0395, 0.5436], ["Nb", "8d", 0.1385, 0.696, 0.9753], ["P", "8d", 0.1128, 0.6064, 0.3172], ["P", "8d", 0.1646, 0.6073, 0.6352], ["S", "4c", 0.0268, 0.25, 0.049], ["S", "4c", 0.1963, 0.25, 0.5051], ["S", "4c", 0.2911, 0.25, 0.7453], ["S", "4c", 0.4335, 0.25, 0.2084], ["S", "8d", 0.0136, 0.6644, 0.2591], ["S", "8d", 0.0284, 0.6215, 0.7892], ["S", "8d", 0.0373, 0.538, 0.2902], ["S", "8d", 0.2469, 0.541, 0.6813], ["S", "8d", 0.2373, 0.166, 0.1872], ["S", "8d", 0.2475, 0.6206, 0.1576]], "relaxed_in": "r²SCAN", "starting_structure": "a measured one from the Crystallography Open Database"}, "values": {"band_gap_in_PBEsol-1/2_in_eV": 2.09, "excess_of_the_least_direct_gap_over_the_band_gap_in_PBEsol-1/2_in_eV": 0}, "notes_on_the_results": {"notes": ["Band gap in PBEsol-1/2, by VASP, on the structure that r²SCAN gave: 2.09 eV, direct, at Γ.", "In plain PBEsol, the valence top's projection on the atoms' orbitals is 62% Nb d and 29% S p. Ag 4d held at least a quarter of the top at a later stage, once another shell had been corrected. Half an electron was taken from each of Nb 4d, S 3p and Ag 4d.", "The radii were scanned on a coarser k-mesh, where plain PBEsol gives a gap of 1.61 eV. Each shell was scanned with the other kept shells corrected. With Nb 4d's potential cut off at 2.19, 2.56 and 3.00 Å, the gap is 1.99, 2.09 and 1.99 eV, against 1.59 without it, so 2.56 Å was taken. With S 3p's potential cut off at 1.17, 1.37 and 1.61 Å, the gap is 2.06, 2.09 and 2.06 eV, against 1.93 without it, so 1.37 Å was taken. With Ag 4d's potential cut off at 1.27, 1.49 and 1.74 Å, the gap is 2.09, 2.09 and 2.09 eV, against 1.92 without it, so 1.49 Å was taken.", "With the correction, the projection is 59% Nb d and 35% S p at the valence top, and 52% S p and 38% Nb d at the conduction bottom. Both edges have much Nb d in them. The correction lowers all of a shell's orbitals alike, so the method is unreliable for such a gap.", "Band gap in r²SCAN itself, by our DFT code in the ground state: 1.91 eV, indirect, from Γ to a point near k = (0, 0, 0.17). Here k is in the reciprocal axes of the conventional cell."], "on_the_method": {"caveats": ["With the correction, the projection is 59% Nb d and 35% S p at the valence top, and 52% S p and 38% Nb d at the conduction bottom. Both edges have much Nb d in them. The correction lowers all of a shell's orbitals alike, so the method is unreliable for such a gap."]}}, "run_times": {"this_calculation": ["VASP, PBEsol-1/2 ground state and band-edge search, with the coarser runs that choose the correction (104 atoms, 6 k-points): 16 h on 60 vCPUs (AMD EPYC)."]}}